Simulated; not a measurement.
{"formula": "Er4Po3S4", "space_group": "C2/m", "property": "electric field gradients and quadrupole couplings", "method": {"name": "r²SCAN+rVV10", "program": "our DFT code", "known_error": "In our tests on 74 crystals, 83 quadrupole couplings of various elements lay typically 10% from the measured ones, and within 25% four times in five, though small ones can be far off."}, "notes": ["The gradients are for atoms at rest. Vzz is the tensor's principal value of largest size. A coupling is the size of eQVzz/h, for the isotope's tabulated quadrupole moment Q (Stone, IAEA, INDC(NDS)-0833, 2021). A site's number counts its element's sites in the structure's order.", "Spin–orbit coupling is left out, which can move the gradients at and beside Po. In our tests it moved some heavy elements' by next to nothing, and Bi's in Bi₂Se₃ by over half.", "We haven't compared a gradient at Po1 and Po2 with measurement, so the known error doesn't cover it.", "Any hyperfine field from the 4f moments of Er is left out.", "The remaining notes are on the crystal's structure and ground state.", "Nearly all the compounds of Po from which the hull is built are copies of like elements' compounds, so a missing competing phase is likelier than usual.", "Er is calculated as trivalent, with its 4f electrons held in the core, so their moment and levels are left out. Its PAW file is pslibrary's, regenerated with an added f projector that was set by agreement with VASP.", "Without spin–orbit coupling, the gap in r²SCAN+rVV10 of a compound of Pb, Bi or Po can be far wider than the real one, as it is in PbTe and Bi₂Te₃.", "With spin–orbit coupling a gap in r²SCAN+rVV10 is usually too narrow, so it needn't be nearer the real one than the gap without.", "The ground state's values with spin–orbit coupling are our DFT code's without it, plus the changes that VASP finds in r²SCAN, since our DFT code can't add it with our PAW files that hold 4f electrons in the core."], "caution": "Some of these results are doubtful; see the notes after them.", "structure": {"cell": {"a": 6.659, "b": 13.898, "c": 6.643, "beta": 102.54}, "sites": [["Er", "8j", 0.2357, 0.3372, 0.7423], ["Po", "2a", 0, 0, 0], ["Po", "4i", 0.3571, 0, 0.6466], ["S", "4g", 0, 0.2796, 0], ["S", "4h", 0, 0.2121, 0.5]], "relaxed_in": "r²SCAN+rVV10", "starting_structure": "a guess, made by putting other elements into another crystal's structure, with its cell estimated from like compounds, by learned potentials and a fit to DFT's volumes"}, "values": {"sites": {"Er": {"Vzz_1e21_V_per_m2": null}, "Po1": {"Vzz_1e21_V_per_m2": 31.3, "asymmetry": 0.6}, "Po2": {"Vzz_1e21_V_per_m2": 152, "asymmetry": 0.01}, "S1": {"Vzz_1e21_V_per_m2": -0.47, "asymmetry": 0.94, "Vzz_axis": "at 23° to its shortest bond (to Er)", "isotope": "33S", "quadrupole_coupling_size_MHz": 0.793, "highest_NQR_line_MHz": 0.451}, "S2": {"Vzz_1e21_V_per_m2": -1.17, "asymmetry": 0.05, "Vzz_axis": "at 43° to its shortest bond (to Er)", "isotope": "33S", "quadrupole_coupling_size_MHz": 1.97, "highest_NQR_line_MHz": 0.984}}}, "ground_state": {"method": "r²SCAN+rVV10", "program": "our DFT code", "energy_above_hull_meV_per_atom": 0, "magnetic_order_without_4f_moments": "none"}, "notes_on_the_results": {"notes": ["In 10²¹ V/m², Vzz comes out as +7.51 (asymmetry 0.57) at Er. That isn't given as a value, since the 4f electrons are frozen as a round shell, which leaves out their own gradient.", "By Löwdin's projections, S1's p orbital along the axis of Vzz holds 1.58 electrons, and the two across it 1.60 each on average; S2's p orbital along the axis of Vzz holds 1.60 electrons, and the two across it 1.58 each on average. These counts move charge from anions to cations, so they compare only between sites with like neighbours, and to about 0.03 electron. In our tests an imbalance of under 0.2 electron followed the gradient poorly.", "Where the asymmetry is near 1, Vzz's sign and axis say little.", "The remaining notes are on the crystal's structure and ground state.", "The ground state's band edges weren't searched for again with spin–orbit coupling, so its gap with that may be too wide."]}, "run_times": {"this_property": ["Our DFT code, r²SCAN+rVV10 single point with electric field gradients (11 atoms, 135 k-points): 13 s on 16 vCPUs (Intel Xeon).", "Our DFT code, r²SCAN+rVV10 single point (11 atoms, 135 k-points): 17 s on 16 vCPUs (Intel Xeon).", "Together these used 8.0 vCPU-minutes."]}}